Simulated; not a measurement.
{"formula": "Sc3ZnN", "space_group": "Imma", "property": "optical response and colour of a metal", "method": {"name": "r²SCAN", "program": "dft", "known_error": "In our tests on 21 metals, its reflectance near 633 nm missed the measured one by 4 percentage points in the median, but by 19 to 28 in copper, TiN and AuAl₂, and in an earlier test by 38 in VN."}, "notes": ["The spectrum is that of independent particles, without local fields or spin–orbit coupling. The free electrons' damping isn't calculated, but taken as 0.1 eV. The transitions between bands are smeared by 0.1 eV, and their lifetimes, which would smooth peaks and dips, are left out.", "A reflectance is a flat surface's at normal incidence, and the colour is that of its mirror reflection in daylight. They and ε are means over polarisations. The film is free-standing and has that mean ε, and the sunlight is AM1.5G. The sphere is far smaller than the wavelength, and a value for a range is a mean over photon energy."], "caution": "Some of these results are doubtful; see the notes after them.", "structure": {"cell": {"a": 6.21, "b": 8.728, "c": 6.176}, "sites": [["Sc", "4e", 0, 0.25, 0.0558], ["Sc", "8g", 0.25, 0.5282, 0.25], ["Zn", "4e", 0, 0.25, 0.5043], ["N", "4a", 0, 0, 0]], "relaxed_in": "r²SCAN", "starting_structure": "a calculated one from the Alexandria database"}, "values": {"unscreened_plasma_energy_of_free_electrons_eV": null, "polarisation_of_plasmon_and_onset": "none, as they are those of the mean ε", "lowest_plasmon_eV": null, "interband_onset_eV": null, "reflectance_percent": {"450 nm": 45, "550 nm": 47, "633 nm": 44, "650 nm": 44}, "permittivity_at_633_nm": {"ε1": 7.3, "ε2": 15}, "interband_ε2": {"0.5 eV": 25, "0.75 eV": 20, "1 eV": 21, "1.25 eV": 20, "1.5 eV": 20, "2 eV": 16, "3 eV": 13, "5 eV": 7.5}, "colour_CIELAB": {"L*": 74, "a*": -2, "b*": 1, "C*": 2}, "sunlight_absorbed_by_an_opaque_piece_percent": 53, "daylight_through_a_10_nm_film_percent": 27, "width_of_hyperbolic_range_eV": 0.0, "absorption_of_a_small_sphere_in_water_um2_per_um3": {"400 to 700 nm": 15, "700 to 1350 nm": 5.0}, "mean_interband_ε2_from_800_to_2500_nm": 21}, "ground_state": {"method": "r²SCAN", "program": "dft", "energy_above_hull_meV_per_atom": 0, "magnetic_order": "none"}, "notes_on_the_results": {"notes": ["In this method it is a semimetal, whose few free carriers depend on how the Fermi level is smeared. Their plasma energy comes out about 0.8 eV (0.8 along a, 0.6 along b and 1.0 along c), which is too rough to count as a value, and the plasmon gets none either.", "Up to 8 eV, the mean ε₂ of the transitions between bands has a local peak of 8.7 at 5.3 eV. It is already over 1 at 0.3 eV, the lowest energy that is looked at, so no onset is given.", "At 633 nm, depending on the polarisation, it reflects 42% along a, 45% along b and 45% along c, a contrast of 3 points.", "The absorption of a small sphere of it in water has no strong, clear peak between 0.5 and 5 eV, but rises to 47 μm² per μm³ by 5 eV. The sphere's plasmon needs ε₁ near −3.5 and a small ε₂.", "From 2.99 eV to 3.57 eV, ε₁ is negative for one polarisation and positive for another, and that is the widest of several such stretches. But to count as hyperbolic it has to be larger in size than ε₂ in both, and no such range is 0.05 eV wide. Within that stretch it comes nearest at 3.24 eV, where ε is 1.3 + 10i along a, −0.58 + 12i along b and −1.9 + 12i along c.", "The remaining notes are on the crystal's structure and ground state.", "The ground state's bands, in r²SCAN, touch or overlap only slightly, and that functional can close a real gap."]}, "run_times": {"this_property": ["r²SCAN single point with independent-particle optics (10 atoms, 7×7×7 k-mesh, 81 empty bands): 19 min on 4 vCPUs (AMD EPYC)."]}}